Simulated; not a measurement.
{"formula": "Ta9VO25", "space_group": "I-4", "property": "Seebeck coefficient against doping and temperature", "of": {"carriers": "electrons"}, "method": {"name": "Boltzmann equation at a constant relaxation time, on r²SCAN's bands with spin–orbit coupling", "program": "The DFT code and BoltzTraP2 26.3.1", "known_error": "In our only tests with gaps over 1 eV in r²SCAN, on three oxides and TiCoSb, whose gaps reach 2.2 eV, it fell short of all 14 measured coefficients, typically by a third. Our checks add no k-points between the lines that a note describes, so a value can occasionally be off by several times what they show, above all where many bands cross near an edge, as in a supercell."}, "notes": ["Each mass is that of one parabolic band with as many electrons and the same conductivity or Seebeck coefficient.", "While one sign of carrier conducts, the coefficient depends on how the relaxation time changes with energy, and not on its length. The second set of values has scattering in proportion to the density of states, which in doped crystals missed measurements by more, nearly always falling short, and sometimes had the wrong sign.", "The highest power factor is sought among the dopings of 10¹⁷ to 10²¹ per cm³ that give the coefficient the carriers' own sign, and leave the Fermi level within 0.5 eV of the gap.", "Doping only moves the Fermi level in the static crystal's bands, which is crude at 10²¹ per cm³. Phonon drag and polarons are left out, and whether the crystal can be so doped or so heated isn't calculated.", "The remaining notes are on the crystal's structure and ground state.", "In our tests on thirteen oxides of pentavalent V, the gap in r²SCAN was from 13% narrower than the measured one to 30% wider, and more often wider."], "caution": "Some of these results are doubtful; see the notes after them.", "structure": {"cell": {"a": 15.734, "c": 3.828}, "sites": [["Ta", "2a", 0, 0, 0], ["Ta", "8g", 0.1033, 0.2201, 0.9984], ["Ta", "8g", 0.1184, 0.6764, 0.997], ["V", "2c", 0, 0.5, 0.25], ["O", "2b", 0, 0, 0.5], ["O", "8g", 0.0114, 0.7211, 0.9954], ["O", "8g", 0.052, 0.1157, 0], ["O", "8g", 0.0563, 0.4275, 0.4885], ["O", "8g", 0.1128, 0.2524, 0.4975], ["O", "8g", 0.1475, 0.6585, 0.5024], ["O", "8g", 0.1767, 0.7833, 0.0066]], "relaxed_in": "r²SCAN", "starting_structure": "a calculated one from the Materials Project"}, "values": {"net_doping_per_cm3": [1e+18, 1e+19, 1e+20, 1e+21], "seebeck_coefficient_microvolt_per_K": {"300 K": [-617, -418, -218, -21], "600 K": [-656, -457, -257, -59], "900 K": [-684, -486, -287, -94]}, "seebeck_coefficient_with_scattering_by_density_of_states_microvolt_per_K": {"300 K": [-641, -443, -243, -20], "600 K": [-672, -474, -272, -42], "900 K": [-684, -486, -285, -65]}, "seebeck_coefficient_by_axis_microvolt_per_K": {"a": {"300 K": [-561, -362, -155, -171], "600 K": [-656, -459, -269, -221], "900 K": [-772, -575, -384, -221]}, "c": {"300 K": [-621, -423, -222, -17], "600 K": [-656, -457, -256, -46], "900 K": [-678, -479, -280, -77]}}, "conductivity_over_relaxation_time_1e18_per_ohm_m_s": {"300 K": [0.01, 0.1, 1.0, 6.9], "600 K": [0.0088, 0.088, 0.86, 6.6], "900 K": [0.0076, 0.076, 0.74, 5.8]}, "conductivity_over_relaxation_time_by_axis_1e18_per_ohm_m_s": {"a": {"300 K": [0.0011, 0.011, 0.098, 0.27], "600 K": [0.00069, 0.0069, 0.064, 0.73], "900 K": [0.00075, 0.0075, 0.075, 1.0]}, "c": {"300 K": [0.029, 0.28, 2.8, 20], "600 K": [0.025, 0.25, 2.4, 18], "900 K": [0.021, 0.21, 2.1, 15]}}, "fermi_level_above_the_conduction_band_bottom_eV": {"300 K": [-0.14, -0.08, -0.02, 0.15], "600 K": [-0.31, -0.19, -0.07, 0.14], "900 K": [-0.5, -0.32, -0.13, 0.12]}, "conductivity_mass_in_electron_masses": {"300 K": [2.7, 2.8, 2.8, 4.1], "600 K": [3.2, 3.2, 3.3, 4.3], "900 K": [3.7, 3.7, 3.8, 4.8]}, "seebeck_mass_in_electron_masses": {"300 K": [2.6, 2.6, 2.4, 0.68], "600 K": [1.8, 1.7, 1.7, 1.0], "900 K": [1.5, 1.5, 1.4, 1.1]}, "highest_power_factor_over_relaxation_time_1e10_W_per_m_K2_s": {"300 K": 4.9, "600 K": 6.4, "900 K": 7.8}, "doping_at_that_power_factor_per_cm3": {"300 K": 1e+20, "600 K": 2e+20, "900 K": 3e+20}, "seebeck_coefficient_at_that_power_factor_microvolt_per_K": {"300 K": -187, "600 K": -189, "900 K": -187}, "gap_of_these_bands_eV": 3.02}, "ground_state": {"method": "r²SCAN", "program": "dft", "energy_above_hull_meV_per_atom": 0, "magnetic_order": "none"}, "notes_on_the_results": {"notes": ["The bands have a gap of 3.02 eV, against a gap of 3.03 eV without spin–orbit coupling.", "Within 0.3 eV of their bottom, the conduction bands have minima at the zone-boundary point k = (0.5, 0.5, 0) (one valley) and at Γ (one valley, 0.19 eV higher). Here k is in the reciprocal axes of the conventional cell. Valleys with a barrier of under 15 meV between them count as one. Where two bands cross, the interpolation can make the crossing look like a valley.", "The sums count the calculated bands' states within 1.2 eV of the band edges, with BoltzTraP2's limit on the Fermi function's argument (fd._FD_XMAX) set to 60. For the second set, our script finds the mean squared velocity at each energy in bins of 0.005 meV, on up to eight randomly shifted k-meshes.", "BoltzTraP2 interpolated the bands from 312 k-points that symmetry leaves distinct, and misses further points near the edges by about 1 meV. The crystal's lattice planes lie up to 11.1 Å apart, so each k-point near a band edge was put on a line of 16 across the zone, at right angles to those planes. As a check, the sums were repeated with lines of half as many, with other random shifts. That changes the given tables of Seebeck coefficients and conductivities by 4% or less, with a coefficient's size taken as at least 86 μV/K and at most 500.", "The values without an axis are for grains of all orientations side by side. It can conduct under 5% as well in the plane of a and b as it does at best, so the coefficient there is of little use."]}, "run_times": {"this_property": ["r²SCAN+SOC single point with band energies, 4 runs (35 atoms, 24 k-points): from 49 s (bands at 17 k-points) to 9.0 min (bands at 135 k-points) on 16 vCPUs, summing to 20 min.", "BoltzTraP2, band interpolation and Boltzmann transport, 2 runs (35 atoms, 52 bands): 30 s (128 irreducible k-points) and 49 s (312 irreducible k-points) on 4 vCPUs (AMD EPYC).", "BoltzTraP2, band interpolation and search for valleys (35 atoms, 52 bands, 49 irreducible k-points): 4 s on 4 vCPUs (Intel Xeon).", "Together these used 5.5 vCPU-hours."]}}